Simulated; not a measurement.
{"formula": "Hf7ZrO16", "space_group": "P-1", "property": "point defect", "of": {"defect": "Nb on Zr's site"}, "method": {"name": "HSE06 supercell at one k-point, with the atoms held where r²SCAN left them after a search in PBEsol, and corrected for its size", "program": "VASP 6.6.1, with our DFT code for the band gap and the permittivities, and pydefect 0.10.1 for the correction", "known_error": "Twenty donors' levels were 0.13 eV from measured ones on average, but the eight deeper than 0.1 eV were 0.3 off and the worst 1.2."}, "notes": ["Charges from +1 to −1 were calculated, in a supercell of 96 atoms whose images lie 10.2 Å apart. There, at one mean-value k-point, away from Γ, VASP relaxed eleven defect structures with PBEsol, and then, with r²SCAN, the best at each charge that the defect held. A relaxation stops, often at its first step in the second functional, once it is predicted to gain under 4 meV more in the first or 8 meV in the second, and that gain is counted. One that runs out of steps may have up to 50 meV left. The size correction (after Kumagai and Oba) uses a static permittivity of 15 to 20 by axis.", "Where Nb has a partly filled d or f shell, its levels are less sure, since its structures and spins come from semilocal functionals, and a hybrid too can misplace such a shell.", "Each charge's spin was chosen at a k-point that splits degenerate levels, and in PBEsol unless another came close there, so a higher one may be the true one. Only the nearest neighbours are listed, so longer bonds may be left out.", "The remaining notes are on the crystal's structure and ground state.", "The gap in r²SCAN is typically 20 to 30% too narrow, by our tests."], "caution": "Some of these results are doubtful; see the notes after them.", "structure": {"cell": {"a": 8.501, "b": 8.502, "c": 9.49, "alpha": 110.88, "beta": 108.04, "gamma": 104.81}, "sites": [["Hf", "2i", 0.1248, 0.1172, 0.284], ["Hf", "2i", 0.1249, 0.6171, 0.784], ["Hf", "2i", 0.1667, 0.4087, 0.0337], ["Hf", "2i", 0.166, 0.9085, 0.5341], ["Hf", "2i", 0.3331, 0.091, 0.9659], ["Hf", "2i", 0.3327, 0.59, 0.4655], ["Hf", "2i", 0.375, 0.3833, 0.7161], ["Zr", "2i", 0.3758, 0.8832, 0.2169], ["O", "2i", 0.0886, 0.1317, 0.887], ["O", "2i", 0.0887, 0.6315, 0.387], ["O", "2i", 0.1094, 0.6458, 0.0139], ["O", "2i", 0.1103, 0.1475, 0.5154], ["O", "2i", 0.1317, 0.345, 0.2349], ["O", "2i", 0.1318, 0.8452, 0.7348], ["O", "2i", 0.2442, 0.9525, 0.3635], ["O", "2i", 0.2447, 0.4518, 0.8629], ["O", "2i", 0.2551, 0.0494, 0.1371], ["O", "2i", 0.2552, 0.5479, 0.637], ["O", "2i", 0.3667, 0.1546, 0.7648], ["O", "2i", 0.3678, 0.6529, 0.2649], ["O", "2i", 0.3896, 0.3528, 0.4847], ["O", "2i", 0.3895, 0.8528, 0.9837], ["O", "2i", 0.4098, 0.8668, 0.612], ["O", "2i", 0.4113, 0.368, 0.1122]], "relaxed_in": "r²SCAN", "starting_structure": "an ordered model of a disordered alloy, made by putting other elements into a structure from the Materials Project or the Crystallography Open Database and relaxing it with the learned potential PET-OMat"}, "values": {"host_band_gap_eV": 5.58, "stable_charges": [1, 0, -1], "transition_levels": [{"charges": "+1/0", "above_valence_band_eV": 3.5, "below_conduction_band_eV": 2.08}, {"charges": "0/-1", "above_valence_band_eV": 4.28, "below_conduction_band_eV": 1.31}]}, "ground_state": {"method": "r²SCAN", "program": "our DFT code", "energy_above_hull_meV_per_atom": 0, "magnetic_order": "none"}, "notes_on_the_results": {"notes": ["VASP then ran HSE06 on three of the defect's structures and on the perfect cell, with the atoms held. Those are the states that were stable in r²SCAN or might become so, with any other spin that lay lowest in PBEsol but that neither of the two could hold, and the hybrid hasn't tested any other charge. The valence-band top is the perfect cell's highest level, moved by r²SCAN's step from its k-point to the true top, and the gap of 5.6 eV is HSE06's by our DFT code. These values leave out spin–orbit coupling, which hardly changes the ground state's gap.", "As the Fermi level rises through the gap, the defect's charge goes from +1 to 0, then −1. (+1/0) lies 3.50 eV above the valence-band top and 2.08 eV below the conduction-band bottom. (0/−1) lies 4.28 eV above the valence-band top and 1.31 eV below the conduction-band bottom.", "Counting from the valence-band top, the study from r²SCAN's energies, in the same gap, has (+1/0) at 3.64 eV; (0/−1) at 4.26 eV.", "At a charge of +1, it has 7 O at 1.95 to 2.26 Å, where Zr had 7 O at 2.05 to 2.26 Å. At a charge of 0, with one unpaired electron and 93% of the atoms' spin on one Nb, it has 7 O at 2.02 to 2.27 Å, where Zr had 7 O at 2.05 to 2.26 Å. At a charge of −1, with two unpaired electrons and 91% of the atoms' spin on one Nb, it has 7 O at 2.13 to 2.29 Å, where Zr had 7 O at 2.05 to 2.26 Å.", "HSE06 often makes so wide a gap too narrow, by a few tenths of an eV or, in the widest, by over 2 eV, so levels may lie further from one edge or both than is given, and one just inside the true gap may be missed."]}, "run_times": {"this_property": ["Our DFT code, r²SCAN single point (48 atoms, 3×3×3 k-mesh): 46 s on 4 vCPUs (Intel Xeon 6975P-C).", "Our DFT code, HSE06 single point with band energies (48 atoms, 12 k-points, bands at 3 k-points): 4.9 min on 32 vCPUs (AMD EPYC).", "Our DFT code, r²SCAN single point with band energies (48 atoms, 36 k-points, bands at 4 k-points): 65 s on 4 vCPUs (Intel Xeon 6975P-C).", "Our DFT code, r²SCAN DFPT Γ-point phonons, permittivity and Born charges with their ground state (48 atoms, 3×3×3 k-mesh, further k-points of its own for the field's response): 13 s on one H100 GPU.", "pydefect, finite-size charge corrections, 13 runs: 2 to 5 s each on 4 vCPUs, summing to 36 s.", "Its runs, timed or not, include those on the perfect crystal, and the semilocal search for the defect's structures."]}}